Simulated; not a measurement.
{"formula": "Mn2CrSbO6", "space_group": "P2_1/c", "property": "lattice thermal conductivity", "of": {"temperature_K": 600}, "method": {"name": "the phonons' Boltzmann equation with three-phonon, four-phonon and isotope scattering but none by spins, and wave-like tunnelling between branches, on forces from r²SCAN+U", "program": "The DFT code, phono3py 4.13 and FourPhonon 1.3, with our own scripts for the force constants", "known_error": "In our test of r²SCAN near 300 K on 7 crystals with such strongly damped phonons, it was typically a factor of 1.4 from the measured value, and mostly too low. None of those was a metal or a magnet, or held hydrogen."}, "notes": ["The conductivity is a mean over directions, for the perfect lattice as it is at 0 K, whether or not that survives to this temperature.", "The force constants were fitted to the forces in 36 randomly displaced supercells, with Born charges found by perturbation theory with PBEsol+U, on the crystal as relaxed in that, with a U of 2.8 eV on Cr and 3.9 eV on Mn.", "The forces are those of the antiferromagnetic state that was calculated, at 0 K. Heat that the spins carry is left out, and so is their scattering of phonons. That scattering would lower the lattice's part, above all where the spins are disordered. In our test at 300 K, MnF₂, MnO and MnTe, and NiO and Fe₂O₃ with a U, came out at 0.7 to 1.4 times their measured conductivities, but Cr₂O₃ at 3.4 times.", "The strongest bonds set the cubic forces' share, which says little of a loosely held atom.", "The carriers' medians are weighted by the heat that each mode carries, and that of the free path needn't be the product of the other two. These medians follow whichever modes still carry the heat, so more scattering can raise them.", "Branches are counted from the lowest at each wavevector.", "The phonons' mesh has 315 wavevectors, and a listed mode's share of the heat is that of all its equivalent wavevectors together. The modes nearest Γ also stand for the longer waves that the mesh misses, so their shares, and those of the lowest frequencies, depend on the mesh. The four-phonon rates are sampled at random, so the lifetime and share of a mode that is scattered mostly that way can be far off.", "Tunnelling between branches is in the conductivity, and is left out of the shares of the heat and of the medians.", "The grains' walls are taken to scatter every phonon.", "An element's sites are numbered in the order in which the structure lists them.", "The heat capacity and the diffusivity too are the vibrations' alone.", "Wavevectors q are in the reciprocal axes of the conventional cell.", "The values leave out spin–orbit coupling.", "The remaining notes are on the crystal's structure and ground state.", "In our tests on oxides, the gap in r²SCAN with a U missed measured ones by 0.5 eV on average, and was about as often too wide as too narrow.", "r²SCAN+U can choose the wrong magnetic order, or give one to a crystal that really has none."], "caution": "Some of these results are doubtful; see the notes after them.", "values": {"conductivity_W_per_m_K": 2.3, "conductivity_by_axis_W_per_m_K": {"a": 2.2, "b": 2.3, "c": 2.4}, "principal_conductivities_W_per_m_K": [2.2, 2.3, 2.6], "isotopically_pure_conductivity_W_per_m_K": 2.3, "conductivity_in_100_nm_grains_W_per_m_K": 2.0, "frequency_below_which_heat_is_carried_in_100_nm_grains_cm-1": {"50%": 71, "90%": 364}, "percent_of_heat_by_the_lowest_three_branches_in_100_nm_grains": 62, "lattice_thermal_diffusivity_mm2_per_s": 0.65, "isochoric_heat_capacity_MJ_per_m3_K": 3.61, "heat_carriers": {"median_free_path_nm": 15, "median_speed_km_per_s": 3.5, "median_lifetime_ps": 3.6, "percent_of_heat_capacity_that_carries_half_the_heat": 0.31}, "frequency_below_which_heat_is_carried_cm-1": {"50%": 66, "90%": 326}, "percent_of_heat_by_frequency_cm-1": {"0 to 50": 33, "50 to 100": 36, "100 to 150": 5, "150 to 200": 6, "200 to 250": 4, "250 to 300": 4, "300 to 350": 3, "350 to 400": 2, "400 to 450": 1, "450 to 500": 1, "over 500": 5}, "percent_of_heat_by_branch": {"1": 27, "2": 24, "3": 17, "4": 1, "5": 1, "6": 0, "7 to 60": 29}, "modes_that_carry_the_most_heat": [{"branch": 1, "at": "q = (0, 0, 1/5)", "equivalent_wavevectors": 2, "frequency_cm-1": 33, "speed_km_per_s": 3.6, "lifetime_ps": 30, "percent_of_heat": 5.8}, {"branch": 3, "at": "q = (0, 1/7, 0)", "equivalent_wavevectors": 2, "frequency_cm-1": 67, "speed_km_per_s": 7.2, "lifetime_ps": 6.7, "percent_of_heat": 5.8}, {"branch": 1, "at": "q = (1/9, 0, −1/5)", "equivalent_wavevectors": 2, "frequency_cm-1": 31, "speed_km_per_s": 3.9, "lifetime_ps": 21, "percent_of_heat": 4.3}, {"branch": 3, "at": "q = (0, 0, 1/5)", "equivalent_wavevectors": 2, "frequency_cm-1": 64, "speed_km_per_s": 7.0, "lifetime_ps": 6.1, "percent_of_heat": 4.2}, {"branch": 2, "at": "q = (1/9, 0, 0)", "equivalent_wavevectors": 2, "frequency_cm-1": 35, "speed_km_per_s": 3.9, "lifetime_ps": 12, "percent_of_heat": 2.7}, {"branch": 2, "at": "q = (0, 1/7, 0)", "equivalent_wavevectors": 2, "frequency_cm-1": 36, "speed_km_per_s": 3.9, "lifetime_ps": 9.7, "percent_of_heat": 2.5}, {"branch": 2, "at": "q = (1/9, 0, −1/5)", "equivalent_wavevectors": 2, "frequency_cm-1": 33, "speed_km_per_s": 3.9, "lifetime_ps": 12, "percent_of_heat": 2.5}, {"branch": 3, "at": "q = (0, 1/7, 1/5)", "equivalent_wavevectors": 4, "frequency_cm-1": 87, "speed_km_per_s": 6.2, "lifetime_ps": 2.4, "percent_of_heat": 2.4}], "heat_capacity_weighted_anharmonic_linewidth_percent_of_frequency": 6.9, "that_linewidth_without_four_phonon_scattering_percent": 4.2, "cubic_forces_at_classical_thermal_displacements_percent_of_harmonic": 21, "four_phonon_percent_of_heat_carrying_phonons_scattering": 31, "tunnelling_percent_of_conductivity": 36}, "structure": {"cell": {"a": 5.225, "b": 5.375, "c": 9.17, "beta": 124.25}, "sites": [["Mn", "4e", 0.2334, 0.0517, 0.7471], ["Cr", "2a", 0, 0, 0], ["Sb", "2d", 0.5, 0, 0.5], ["O", "4e", 0.1291, 0.1915, 0.4395], ["O", "4e", 0.2472, 0.694, 0.4344], ["O", "4e", 0.3714, 0.0543, 0.2512]], "relaxed_in": "r²SCAN+U (U = 1.7 eV on Mn and 1 eV on Cr)", "starting_structure": "a measured one from the Crystallography Open Database"}, "ground_state": {"method": "r²SCAN+U", "program": "dft", "energy_above_hull_meV_per_atom": 31, "magnetic_order": "antiferromagnetic"}, "notes_on_the_results": {"notes": ["The direction of the lowest principal value lies 7° from a.", "The conductivity would be 42% higher without four-phonon scattering, and unchanged in the relaxation-time approximation.", "Our own correction for the longest sound waves, which phono3py's mesh samples poorly, gives 13% of the conductivity.", "Tunnelling isn't calculated again for the mean values without four-phonon scattering, with one isotope of each element and in grains, but is held at 0.84 W/(m K).", "By the fitted force constants, the lowest optical mode at Γ is 71 cm⁻¹, with 55% of its kinetic energy on O (28% on O1 and 26% on O2), 20% on Mn and 20% on Sb; and the lowest mode of the waves that double the cell, at q = (0, 0, 1/2), is 74 cm⁻¹, with 35% of its kinetic energy on Sb, 29% on Mn, 25% on O (11% on O2) and 10% on Cr.", "At 600 K its phonons are strongly damped. Heat then also shifts their frequencies, which is left out, and can change the value by a third or more.", "A separate calculation of its harmonic spectrum, by frozen waves, found no imaginary mode at its own wavevectors."]}, "run_times": {"this_property": ["Drawing of randomly displaced supercells: 2 s on 4 vCPUs (AMD EPYC).", "r²SCAN+U single point, 40 runs (spin-polarised): from 37 s (120 atoms, 4 k-points) to 2.7 min (200 atoms, 4 k-points) on 16 vCPUs (AMD EPYC), summing to 51 min.", "PBEsol+U single point (40 atoms, 24 k-points, spin-polarised): 34 s on 4 vCPUs (AMD EPYC).", "PBEsol+U single point (40 atoms, 96 k-points, spin-polarised): 29 s on 16 vCPUs (AMD EPYC).", "PBEsol+U relaxation (40 atoms, 24 k-points, spin-polarised, 5 steps): 17 s on 16 vCPUs (AMD EPYC).", "PBEsol+U single point with band energies, 3 runs (40 atoms, 96 k-points, spin-polarised): from 55 s (bands at 36 k-points) to 77 s (bands at 73 k-points) on 16 vCPUs (AMD EPYC), summing to 3.1 min.", "PBEsol+U DFPT permittivity and Born charges with their ground state (40 atoms, 36 k-points, 96-point k-mesh for the field's response in a reduced basis, spin-polarised): 14 min on 16 vCPUs (AMD EPYC).", "phono3py and FourPhonon, phonon Boltzmann transport with three-phonon scattering and randomly sampled four-phonon processes, after a fit of force constants to given forces (20 atoms, 315 three-phonon q-points): 4.7 min on 16 vCPUs (Intel Xeon).", "Together these used 20 vCPU-hours."]}}